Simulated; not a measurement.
{"material": "amorphous SiO₂/largely crystalline HfO₂ with an oxide layer of Ti, at 10.9×10¹⁴ cations/cm²", "family": "thinner and thicker dipole layers between amorphous silica and largely crystalline hafnia", "design": {"dopant": "Ti", "codopant": null, "share": 50, "cations": 12}, "added_cations_1e14_per_cm2": {"Ti": 10.88}, "method": "Learned potentials made this structure. NEP89 quenched the two films, and PET-MAD relaxed them, and then, with every mass set to 25 u, melted the middle of the stack at 5000 K, held it at 3200 K for 4.5 ps, cooled it to 1400 K in 9 ps and then to 100 K, and relaxed it. r²SCAN at 500 eV (PAW, Γ point, dipole correction) then relaxed it for up to 12 steps, towards 0.12 eV/Å. Atoms tagged 0 stayed where the potentials put them, and those tagged 2 moved as one body. The undoped stacks' and crystalline oxides' values were calculated beforehand in the DFT code, with the same PAW files. A threshold shift is the vacuum step of a blank, which is the same stack with a layer of HfO₂, less this stack's. The blank's layer has as many cations as this one. What HSE06 adds to the blank is taken from a blank with eight. No cell was tested for whether bonds still join the silica to the hafnia.", "check_against_measurements": "At this dose the method failed its check. With La, Al and Y, mean shifts from the blank were 0.37 V off, where predicting no shift gives 0.29, though the three came out in the measured order. From the stack with no layer, which wasn't the check's zero, they were 0.20 V off. The measured values were interpolated or scaled from other doses, and the other elements and quantities are unchecked at this one. Measured with Ti alone, in other stacks: about +0.25 V for 1 nm of its oxide (Maeng et al., Applied Physics Letters 96, 082905, 2010).", "limits": "There is no silicon channel, gate metal or fixed charge, and the layer was put at the interface by hand. The potentials have no explicit long-range electrostatics. PET-MAD's energies favour large dipoles more than r²SCAN's do, so it probably exaggerates differences between layers. The slab's free faces can set its gap. The melt's height is fixed by an assumed volume for each oxide, which the added thickness mostly repeats.", "note": "This is one small glass. Its step scatters from glass to glass by 0.6 to 1.2 V, depending on the layer, so only the mean of many is a prediction. A state's shares are as the DFT code divides it among the atoms, and another division would give other shares.", "zero_of_the_shifts": "The blank only adds HfO₂ to HfO₂, which should shift nothing, yet its vacuum step lies 0.41 ± 0.05 V from that of the stack with no layer, for an unknown cause. So the zero of these shifts is unsure by about that much, and those from the blank were mostly more negative than the measured ones. This layer's mean shift is negative from the blank and positive from the stack with no layer, so the calculation doesn't show which way it moves a threshold.", "threshold_shift_of_all_cells_V": {"mean": -0.198, "standard_error": 0.073, "cells": 126, "mean_from_the_stack_with_no_layer": 0.211}, "r2SCAN": {"vacuum_step_hafnia_less_silica_eV": -0.271, "slab_gap_eV": 2.388, "highest_filled_state_shares": {"O": 0.96, "Si": 0.0, "Hf": 0.04, "Ti": 0.0}, "lowest_empty_state_shares": {"O": 0.19, "Si": 0.01, "Hf": 0.01, "Ti": 0.8}, "threshold_shift_V": -1.446, "largest_force_left_eV_per_angstrom": 0.094, "dopants": {"Ti": {"effective_coordination_number": 4.38, "oxygen_bond_angstrom": 1.871, "share_of_its_oxygens_on_Si": 0.36, "share_of_its_oxygens_on_Hf": 0.55}}, "Si_O_Si_bridges": 38, "oxygens_on_one_Si": 20, "O_O_bonds": 0}, "structure_from_the_learned_potentials": {"cell_angstrom": [10.5, 10.5, 30.0], "elements": "O O Si O O O O O O Si Si Si Si O O Si O Si O O O Si Si O O Si O O Si O O O O Si O Si Si O O Si O O O O O O O O Si O O O Si O O O O Si Si Si Si O Si Si O O O O O Si O O Hf O O Hf O Hf Hf O O O Hf Hf O O Hf O Hf O Hf O O O Hf O Hf O O O O O Hf O O O O O O O O O O O O O O O O Hf O O Hf Hf O O O Hf O O Hf Hf O O O Hf O O Hf Hf O Hf Hf Hf O O O Ti O O Ti O O O O O Ti O O O O Ti Ti Ti Ti Ti O O Ti O Ti O O O O Ti O Ti O O", "tags": "110010010100100011101110111010101001111001101001011001010110000100111010212121212121211122222212111112212222111211112111111211222211222212212122111111111111111111111111111111111111", "positions_angstrom": [[3.893, 3.437, 10.672], [4.649, 8.43, 9.873], [0.344, 5.976, 6.142], [9.718, 9.804, 5.33], [2.91, 4.758, 9.063], [4.152, 6.838, 7.829], [7.251, 0.693, 5.215], [3.088, 3.99, 15.999], [0.529, 8.757, 7.449], [6.424, 0.506, 11.192], [0.458, 9.596, 8.821], [3.5, 6.407, 6.402], [5.796, 8.26, 11.035], [6.832, 5.11, 6.692], [0.654, 3.058, 7.873], [5.507, 4.121, 6.56], [6.631, 0.059, 9.641], [8.88, 8.186, 10.812], [7.972, 5.554, 9.111], [6.113, 8.684, 7.834], [1.528, 2.566, 10.187], [4.475, 4.305, 9.343], [7.108, 4.977, 10.36], [4.323, 5.068, 5.945], [1.193, 7.901, 12.096], [1.609, 9.352, 11.429], [9.693, 6.769, 10.967], [5.189, 3.599, 8.068], [0.431, 2.088, 9.123], [5.562, 2.706, 5.688], [7.304, 7.925, 10.452], [8.28, 10.356, 7.418], [7.903, 1.055, 11.507], [6.818, 10.139, 8.101], [4.544, 0.043, 5.298], [2.317, 3.952, 10.385], [4.732, 6.261, 13.246], [2.761, 2.178, 12.711], [9.628, 9.105, 9.674], [5.759, 1.071, 5.852], [3.595, 9.379, 7.449], [5.268, 7.105, 11.988], [5.563, 5.303, 9.968], [9.48, 6.137, 7.071], [4.718, 2.46, 14.473], [8.721, 3.647, 7.422], [3.735, 7.748, 5.44], [1.722, 9.214, 9.825], [0.486, 8.895, 5.815], [9.47, 2.156, 9.723], [1.164, 6.242, 13.991], [1.92, 6.02, 6.619], [4.563, 8.34, 8.253], [1.485, 4.936, 11.349], [1.916, 9.595, 5.37], [7.356, 5.44, 11.891], [0.292, 7.362, 5.245], [8.835, 7.449, 18.176], [3.783, 2.535, 15.761], [8.717, 0.44, 5.946], [3.476, 9.358, 5.82], [0.119, 4.393, 5.663], [10.071, 3.192, 6.657], [8.546, 2.432, 10.995], [9.642, 1.796, 5.945], [0.574, 0.648, 8.445], [0.649, 0.166, 11.731], [5.424, 1.645, 11.733], [4.44, 4.722, 12.888], [8.234, 5.179, 7.559], [8.944, 8.908, 12.279], [5.866, 0.78, 7.448], [6.689, 5.831, 23.259], [9.822, 3.031, 20.809], [4.94, 6.945, 22.968], [8.535, 4.761, 20.418], [6.687, 4.458, 24.731], [5.687, 2.935, 18.767], [1.441, 3.168, 24.359], [7.268, 3.073, 20.106], [3.191, 4.459, 24.73], [6.34, 10.107, 18.449], [8.44, 8.418, 24.355], [1.972, 8.2, 14.121], [1.442, 9.673, 22.772], [8.405, 6.107, 18.88], [8.269, 10.148, 17.868], [9.105, 8.798, 19.051], [3.188, 5.831, 23.256], [3.189, 9.708, 24.731], [10.19, 0.585, 23.255], [10.19, 4.461, 24.731], [3.19, 2.018, 24.785], [6.69, 7.268, 24.784], [1.314, 9.983, 20.682], [1.441, 4.422, 22.775], [1.498, 6.14, 20.221], [10.192, 5.814, 21.044], [8.563, 0.679, 13.921], [0.465, 1.999, 14.193], [8.232, 5.789, 15.663], [8.438, 4.423, 22.776], [8.44, 3.167, 24.358], [1.237, 10.131, 17.534], [10.19, 2.02, 24.783], [3.189, 7.267, 24.781], [4.94, 1.696, 22.968], [10.19, 7.271, 24.783], [7.588, 8.034, 17.253], [3.265, 6.132, 21.053], [9.286, 2.524, 15.956], [8.438, 9.672, 22.771], [5.24, 8.292, 20.101], [10.107, 0.358, 21.177], [1.936, 6.331, 18.224], [3.163, 10.474, 21.193], [8.439, 6.947, 22.967], [1.54, 4.153, 19.41], [6.807, 5.72, 21.053], [0.451, 0.992, 16.042], [5.265, 8.436, 16.139], [6.732, 0.534, 21.138], [8.447, 1.493, 20.713], [6.689, 0.582, 23.258], [7.569, 3.527, 14.129], [9.529, 3.886, 18.473], [10.189, 9.711, 24.724], [1.441, 8.418, 24.355], [4.939, 9.669, 22.774], [1.441, 1.699, 22.968], [5.107, 6.211, 20.131], [2.988, 0.893, 18.044], [4.941, 4.42, 22.773], [6.69, 2.018, 24.784], [6.69, 9.709, 24.73], [4.94, 8.415, 24.357], [9.057, 1.178, 18.834], [8.439, 1.699, 22.967], [3.189, 0.582, 23.259], [1.714, 4.516, 17.278], [1.439, 6.948, 22.966], [5.027, 10.196, 20.527], [10.189, 5.833, 23.259], [4.941, 3.167, 24.357], [2.738, 9.701, 12.574], [10.22, 8.135, 14.628], [3.634, 7.182, 13.928], [4.418, 2.845, 12.679], [9.434, 5.672, 13.444], [0.152, 4.926, 16.195], [6.63, 7.424, 15.673], [4.686, 4.432, 19.285], [10.164, 7.377, 17.202], [5.288, 6.752, 18.178], [1.311, 8.195, 19.785], [1.202, 10.165, 14.566], [1.59, 0.867, 13.145], [2.136, 7.947, 16.135], [7.028, 3.58, 17.347], [7.35, 3.377, 10.43], [4.529, 2.182, 17.177], [9.07, 2.35, 13.963], [8.656, 4.017, 16.839], [5.251, 8.55, 18.018], [8.932, 9.366, 14.03], [0.394, 6.138, 12.194], [9.306, 10.253, 16.187], [1.13, 2.484, 17.464], [10.095, 6.346, 15.117], [6.018, 6.144, 14.333], [1.342, 8.214, 17.64], [1.582, 1.224, 19.58], [9.389, 3.023, 12.231], [5.961, 9.625, 11.9], [3.663, 9.526, 18.351], [7.623, 5.207, 13.683], [4.493, 1.397, 19.469], [0.399, 2.724, 19.322], [2.699, 1.286, 15.92], [7.45, 8.487, 14.525]]}, "structure_after_r2SCAN": {"cell_angstrom": [10.5, 10.5, 30.0], "elements": "O O Si O O O O O O Si Si Si Si O O Si O Si O O O Si Si O O Si O O Si O O O O Si O Si Si O O Si O O O O O O O O Si O O O Si O O O O Si Si Si Si O Si Si O O O O O Si O O Hf O O Hf O Hf Hf O O O Hf Hf O O Hf O Hf O Hf O O O Hf O Hf O O O O O Hf O O O O O O O O O O O O O O O O Hf O O Hf Hf O O O Hf O O Hf Hf O O O Hf O O Hf Hf O Hf Hf Hf O O O Ti O O Ti O O O O O Ti O O O O Ti Ti Ti Ti Ti O O Ti O Ti O O O O Ti O Ti O O", "tags": "110010010100100011101110111010101001111001101001011001010110000100111010212121212121211122222212111112212222111211112111111211222211222212212122111111111111111111111111111111111111", "positions_angstrom": [[3.974, 3.43, 10.691], [4.689, 8.42, 9.878], [0.344, 5.976, 6.142], [9.718, 9.804, 5.33], [2.972, 4.77, 9.1], [4.152, 6.838, 7.829], [7.251, 0.693, 5.215], [3.378, 4.0, 16.029], [0.529, 8.757, 7.449], [6.499, 0.492, 11.199], [0.458, 9.596, 8.821], [3.5, 6.407, 6.402], [5.867, 8.262, 11.023], [6.832, 5.11, 6.692], [0.654, 3.058, 7.873], [5.507, 4.121, 6.56], [6.667, 0.06, 9.64], [8.953, 8.196, 10.846], [8.023, 5.529, 9.123], [6.113, 8.684, 7.834], [1.618, 2.541, 10.159], [4.536, 4.311, 9.369], [7.194, 4.962, 10.402], [4.323, 5.068, 5.945], [1.348, 7.917, 12.092], [1.731, 9.36, 11.402], [9.803, 6.798, 10.988], [5.189, 3.599, 8.068], [0.476, 2.088, 9.127], [5.562, 2.706, 5.688], [7.383, 7.936, 10.461], [8.28, 10.356, 7.418], [7.983, 1.014, 11.52], [6.818, 10.139, 8.101], [4.544, 0.043, 5.298], [2.396, 3.926, 10.404], [4.946, 6.265, 13.274], [2.902, 2.219, 12.741], [9.653, 9.121, 9.687], [5.759, 1.071, 5.852], [3.595, 9.379, 7.449], [5.389, 7.083, 11.97], [5.647, 5.279, 9.993], [9.48, 6.137, 7.071], [4.953, 2.449, 14.47], [8.721, 3.647, 7.422], [3.735, 7.748, 5.44], [1.753, 9.226, 9.794], [0.486, 8.895, 5.815], [9.536, 2.175, 9.764], [1.369, 6.28, 13.969], [1.92, 6.02, 6.619], [4.563, 8.34, 8.253], [1.576, 4.89, 11.392], [1.916, 9.595, 5.37], [7.509, 5.454, 11.91], [0.292, 7.362, 5.245], [9.14, 7.419, 18.164], [4.088, 2.549, 15.81], [8.717, 0.44, 5.946], [3.476, 9.358, 5.82], [0.119, 4.393, 5.663], [10.071, 3.192, 6.657], [8.627, 2.406, 11.052], [9.642, 1.796, 5.945], [0.574, 0.648, 8.445], [0.771, 0.157, 11.769], [5.516, 1.649, 11.718], [4.639, 4.726, 12.921], [8.234, 5.179, 7.559], [9.05, 8.927, 12.299], [5.866, 0.78, 7.448], [7.094, 5.793, 23.289], [10.214, 3.011, 20.842], [5.345, 6.907, 22.998], [8.92, 4.747, 20.453], [7.092, 4.42, 24.761], [6.063, 2.929, 18.827], [1.846, 3.13, 24.389], [7.664, 3.06, 20.146], [3.596, 4.421, 24.76], [6.659, 10.072, 18.479], [8.845, 8.38, 24.385], [2.203, 8.221, 14.096], [1.847, 9.635, 22.802], [8.765, 6.045, 18.839], [8.578, 10.122, 17.883], [9.425, 8.755, 19.047], [3.593, 5.793, 23.287], [3.594, 9.67, 24.761], [10.595, 0.547, 23.285], [10.594, 4.423, 24.762], [3.595, 1.98, 24.816], [7.095, 7.23, 24.814], [1.72, 9.978, 20.724], [1.846, 4.384, 22.805], [1.871, 6.165, 20.258], [10.576, 5.797, 21.063], [8.74, 0.72, 13.947], [0.68, 1.969, 14.232], [8.5, 5.802, 15.659], [8.843, 4.385, 22.806], [8.845, 3.129, 24.389], [1.557, 10.134, 17.578], [10.595, 1.982, 24.813], [3.594, 7.229, 24.812], [5.345, 1.658, 22.999], [10.595, 7.233, 24.813], [7.889, 8.002, 17.257], [3.639, 6.128, 21.081], [9.583, 2.574, 16.011], [8.843, 9.634, 22.801], [5.604, 8.272, 20.148], [10.519, 0.354, 21.194], [2.223, 6.352, 18.232], [3.564, 10.47, 21.218], [8.844, 6.909, 22.998], [1.944, 4.182, 19.438], [7.217, 5.721, 21.08], [0.768, 1.006, 16.109], [5.521, 8.392, 16.204], [7.13, 0.518, 21.162], [8.842, 1.474, 20.747], [7.094, 0.544, 23.289], [7.766, 3.527, 14.188], [9.932, 3.872, 18.518], [10.594, 9.673, 24.755], [1.846, 8.38, 24.385], [5.344, 9.631, 22.804], [1.846, 1.661, 22.998], [5.491, 6.194, 20.206], [3.37, 0.889, 18.084], [5.346, 4.382, 22.803], [7.095, 1.98, 24.815], [7.095, 9.671, 24.76], [5.345, 8.377, 24.388], [9.361, 1.118, 18.854], [8.844, 1.661, 22.998], [3.594, 0.544, 23.289], [2.003, 4.529, 17.303], [1.844, 6.91, 22.997], [5.425, 10.187, 20.569], [10.594, 5.795, 23.289], [5.346, 3.129, 24.387], [2.91, 9.712, 12.492], [10.445, 8.18, 14.586], [3.856, 7.185, 13.975], [4.573, 2.857, 12.707], [9.655, 5.654, 13.464], [0.456, 4.966, 16.194], [6.883, 7.416, 15.713], [5.073, 4.418, 19.362], [10.45, 7.384, 17.156], [5.629, 6.72, 18.244], [1.667, 8.202, 19.824], [1.541, 10.196, 14.614], [1.779, 0.859, 13.146], [2.354, 7.97, 16.109], [7.376, 3.622, 17.418], [7.429, 3.363, 10.508], [4.878, 2.227, 17.206], [9.299, 2.364, 14.034], [9.004, 4.063, 16.929], [5.563, 8.518, 18.093], [9.129, 9.4, 14.059], [0.531, 6.162, 12.196], [9.609, 10.276, 16.187], [1.458, 2.496, 17.514], [10.346, 6.38, 15.146], [6.258, 6.176, 14.327], [1.63, 8.215, 17.652], [1.998, 1.238, 19.621], [9.508, 2.983, 12.272], [6.017, 9.618, 11.902], [3.99, 9.512, 18.399], [7.847, 5.191, 13.708], [4.885, 1.372, 19.484], [0.837, 2.736, 19.4], [3.017, 1.299, 15.993], [7.655, 8.555, 14.592]]}, "run_times": ["melt and quench of 2 cells with the learned potential PET-MAD, 64 runs (180 atoms): 2,387 to 5,662 s each on 4 vCPUs (AMD EPYC, Intel Xeon).", "r²SCAN relaxation, 128 runs (180 atoms): 97 to 650 s each on 16 vCPUs (AMD EPYC, Intel Xeon).", "HSE06 single point, 4 runs (180 atoms): 464 to 600 s each on 16 vCPUs (AMD EPYC)."]}